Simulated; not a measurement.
{"formula": "Gd4RuCd", "space_group": "F-43m", "property": "Mössbauer parameters", "of": {"nucleus": "99Ru"}, "method": {"name": "r²SCAN", "program": "dft", "known_error": "In our tests its isomer shifts missed 11 measured ones by 0.06 mm/s on average, of a range of 1.9."}, "notes": ["The parameters are for atoms at rest. Velocities are for the γ ray of 89.4 keV. The coupling is eQVzz, for the excited level's tabulated quadrupole moment Q of +231 mb (Stone, IAEA, INDC(NDS)-0833, 2021).", "The hyperfine field rests on the calculated magnetic order, leaves out its orbital and dipolar parts, which can be as large, and isn't given as a value. In our tests on two oxides, with parallel spins, it was 0.9 and 2.9 times the measured one.", "The isomer shift is against Ru metal, from the density at the nucleus by a straight line that is fitted to the measured shifts of 11 sites. Four of those are complex ions, which we calculated in salts of our own choice. We haven't compared this nucleus's calculated couplings with measured ones.", "Spin–orbit coupling is left out, which can move the gradients at and beside Gd. In our tests it moved some heavy elements' by next to nothing, and Bi's in Bi₂Se₃ by over half.", "The gradients are those of the magnetic state, whose order, uneven filling of the orbitals or slight distortion can give a site a gradient or an asymmetry that the structure's symmetry forbids.", "The remaining notes are on the crystal's structure and ground state.", "r²SCAN can give a metal moments that are too large, or that the real one lacks, and can choose the wrong order."], "caution": "The crystal's structure or ground state is in some doubt; see the notes after the results.", "values": {"sites": {"Ru": {"isomer_shift_mm_per_s": 0.28, "quadrupole_coupling_mm_per_s": 0.48, "Vzz_1e21_V_per_m2": 6.21, "asymmetry": 0, "Vzz_axis": "along ⟨111⟩", "contact_hyperfine_field_T": null}}}, "structure": {"cell": {"a": 13.707}, "sites": [["Gd", "16e", 0.0959, 0.0959, 0.0959], ["Gd", "24f", 0.3099, 0, 0], ["Gd", "24g", 0.5591, 0.25, 0.25], ["Ru", "16e", 0.8873, 0.8873, 0.8873], ["Cd", "16e", 0.3292, 0.3292, 0.3292]], "relaxed_in": "r²SCAN", "starting_structure": "a calculated one from the Open Quantum Materials Database"}, "ground_state": {"method": "r²SCAN", "program": "dft", "energy_above_hull_meV_per_atom": 0, "magnetic_order": "ferromagnetic", "kind_of_order_is_decided_in_this_method": false}, "notes_on_the_results": {"notes": ["At Ru the calculation gives a contact hyperfine field of −33.3 T, counted as positive along the crystal's net spin moment.", "By Löwdin's projections, Ru's d orbitals hold 7.57 electrons, and dxy + dx²−y² − (dxz + dyz)/2 − dz² is −0.06, with z along the axis of Vzz. These counts move charge from anions to cations, so they compare only between sites with like neighbours, and to about 0.03 electron. A positive imbalance makes Vzz more positive, but uneven p orbitals, which aren't counted, often outweigh it.", "The remaining notes are on the crystal's structure and ground state.", "The magnetic order is undecided, since the lowest states are too close to rank with confidence."]}, "run_times": {"this_property": ["r²SCAN single point with electric field gradients, 2 runs (24 atoms, spin-polarised): 65 s (5×5×5 k-mesh) and 2.9 min (7×7×7 k-mesh) on 16 vCPUs (AMD EPYC).", "r²SCAN single point (24 atoms, 5×5×5 k-mesh, spin-polarised): 3.3 min on 16 vCPUs (Intel Xeon).", "Together these used 1.9 vCPU-hours."]}}